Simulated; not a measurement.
{"formula": "SrTeO3", "space_group": "P2_1/c", "property": "Seebeck coefficient against doping and temperature", "of": {"carriers": "holes"}, "method": {"name": "Boltzmann equation at a constant relaxation time, on HSE06's bands with spin–orbit coupling, as our own script fitted them to its levels and r²SCAN's", "program": "The DFT code and BoltzTraP2 26.3.1"}, "notes": ["BoltzTraP2 interpolated the bands from 201 k-points that symmetry leaves distinct, and misses further points near the edges by about 1 meV.", "Each mass is that of one parabolic band with as many holes and the same conductivity or Seebeck coefficient.", "The values without an axis are for grains of all orientations side by side. In so low a symmetry the axes are the conductivity's principal ones, which are found anew at each doping and temperature.", "While one sign of carrier conducts, the coefficient depends on how the relaxation time changes with energy, and not on its length. The second set of values has scattering in proportion to the density of states, which in doped crystals missed measurements by more, nearly always falling short, and sometimes had the wrong sign.", "Doping only moves the Fermi level in the static crystal's bands, which is crude at 10²¹ per cm³. Phonon drag and polarons are left out, and whether the crystal can be so doped or so heated isn't calculated.", "The remaining notes are on the crystal's structure and ground state.", "The gap in r²SCAN is typically 20 to 30% too narrow, by our tests."], "caution": "Some of these results are doubtful; see the notes after them.", "structure": {"cell": {"a": 6.796, "b": 7.238, "c": 8.716, "beta": 126.73}, "sites": [["Sr", "4e", 0.139, 0.1286, 0.3695], ["Te", "4e", 0.372, 0.6689, 0.6048], ["O", "4e", 0.0881, 0.6839, 0.9799], ["O", "4e", 0.2221, 0.0297, 0.9368], ["O", "4e", 0.394, 0.5899, 0.8189]], "relaxed_in": "r²SCAN", "starting_structure": "a calculated one from the Materials Project"}, "values": {"net_doping_per_cm3": [1e+18, 1e+19, 1e+20, 1e+21], "seebeck_coefficient_microvolt_per_K": {"300 K": [752, 554, 356, 164], "600 K": [802, 603, 405, 204], "900 K": [819, 620, 421, 220]}, "seebeck_coefficient_with_scattering_by_density_of_states_microvolt_per_K": {"300 K": [713, 515, 319, 144], "600 K": [798, 600, 402, 209], "900 K": [828, 630, 431, 233]}, "seebeck_coefficient_by_axis_microvolt_per_K": {"best conducting": {"300 K": [766, 568, 370, 176], "600 K": [809, 610, 412, 210], "900 K": [819, 621, 422, 219]}, "second": {"300 K": [735, 537, 339, 146], "600 K": [789, 590, 392, 193], "900 K": [818, 620, 422, 223]}, "third": {"300 K": [732, 534, 336, 146], "600 K": [793, 594, 396, 198], "900 K": [816, 617, 419, 218]}}, "conductivity_over_relaxation_time_1e18_per_ohm_m_s": {"300 K": [0.0058, 0.058, 0.58, 5.5], "600 K": [0.0048, 0.048, 0.47, 4.5], "900 K": [0.004, 0.04, 0.4, 3.8]}, "conductivity_over_relaxation_time_by_axis_1e18_per_ohm_m_s": {"best conducting": {"300 K": [0.0097, 0.097, 0.97, 9.7], "600 K": [0.0087, 0.087, 0.87, 8.4], "900 K": [0.0074, 0.074, 0.74, 7.1]}, "second": {"300 K": [0.005, 0.05, 0.49, 4.4], "600 K": [0.0036, 0.036, 0.36, 3.3], "900 K": [0.0029, 0.029, 0.29, 2.7]}, "third": {"300 K": [0.0028, 0.028, 0.28, 2.4], "600 K": [0.002, 0.02, 0.2, 1.9], "900 K": [0.0017, 0.017, 0.16, 1.5]}}, "fermi_level_below_the_valence_band_top_eV": {"300 K": [-0.17, -0.11, -0.05, 0.03], "600 K": [-0.38, -0.26, -0.14, -0.01], "900 K": [-0.61, -0.43, -0.25, -0.06]}, "conductivity_mass_in_electron_masses": {"300 K": [4.8, 4.8, 4.9, 5.1], "600 K": [5.9, 5.9, 5.9, 6.2], "900 K": [7.1, 7.1, 7.1, 7.4]}, "seebeck_mass_in_electron_masses": {"300 K": [7.4, 7.4, 7.4, 7.0], "600 K": [5.4, 5.4, 5.4, 5.0], "900 K": [4.1, 4.1, 4.1, 3.8]}, "highest_power_factor_over_relaxation_time_1e10_W_per_m_K2_s": {"300 K": 15, "600 K": 19, "900 K": 18}, "doping_at_that_power_factor_per_cm3": {"300 K": 9e+20, "600 K": 1e+21, "900 K": 1e+21}, "seebeck_coefficient_at_that_power_factor_microvolt_per_K": {"300 K": 170, "600 K": 204, "900 K": 220}, "gap_of_these_bands_eV": 4.97}, "ground_state": {"method": "r²SCAN", "program": "dft", "energy_above_hull_meV_per_atom": 0, "magnetic_order": "none"}, "notes_on_the_results": {"notes": ["The bands are r²SCAN's, corrected by a fit to HSE06's own levels at 36 k-points. Near the edges the fit misses a point that is left out of it by about 1 meV, on average.", "The bands have a gap of 4.97 eV, against a gap of 4.11 eV in r²SCAN with spin–orbit coupling.", "Within 0.3 eV of their top, the valence bands have maxima at the zone-boundary point k = (0.5, 0.5, −0.5) (one valley, shared by 2 bands). Here k is in the reciprocal axes of the conventional cell. Valleys with a barrier of under 15 meV between them count as one.", "The highest power factor is sought among the dopings of 10¹⁷ to 10²¹ per cm³ that give the coefficient the carriers' own sign, and leave the Fermi level within 0.5 eV of the gap. At 600 and 900 K it is still rising at one of those limits."], "on_the_method": {"known_error": "In our only tests with gaps over 1 eV in r²SCAN, on three oxides and TiCoSb, whose gaps reach 2.2 eV, it fell short of all 14 measured coefficients, typically by a third."}}, "run_times": {"this_property": ["r²SCAN+SOC single point with band energies, 6 runs (20 atoms, 36 k-points): from 26 s (bands at 12 k-points) to 56 s (bands at 64 k-points) on 16 vCPUs (AMD EPYC), summing to 4.2 min.", "Gaussian-process model of a hybrid's correction to the bands, 3 runs: 2 to 3 s each on 4 vCPUs (AMD EPYC), summing to 8 s.", "HSE06+SOC single point with band energies, 3 runs (20 atoms, 12 k-points, light settings): from 88 s (bands at 9 k-points) to 2.0 min (bands at 12 k-points) on 32 vCPUs (AMD EPYC), summing to 5.1 min.", "BoltzTraP2, band interpolation and Boltzmann transport (20 atoms, 14 bands, 201 irreducible k-points): 7 s on 4 vCPUs (AMD EPYC).", "BoltzTraP2, band interpolation and search for valleys (20 atoms, 14 bands, 201 irreducible k-points): 4 s on 4 vCPUs (AMD EPYC).", "Together these used 3.9 vCPU-hours."]}}